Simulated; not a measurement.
{"formula": "B2O3", "space_group": "Cmc2_1", "property": "point defect", "of": {"defect": "C on O's site", "site": ["O", "8b", 0.2091, 0.1304, 0.3505]}, "method": {"name": "r²SCAN supercell at one k-point, searched from several starting structures in PBEsol, relaxed in VASP, given its energies by single points in our DFT code, corrected for its size, and set against HSE06's band edges", "program": "VASP 6.6.1 for the supercells' structures, with our DFT code for their energies, our DFT code for the band edges and the permittivity, and pydefect 0.10.1 for the correction", "known_error": "Twenty-four acceptors' levels were 0.26 eV from measured ones on average, and mostly too deep; formation energies were 0.5 eV off for Schottky and Frenkel pairs, nearly all in halides, and a like calculation of neutral oxygen vacancies was 0.8 eV off. All those tests but the oxygen vacancies' had VASP's energies for the supercells, and not our DFT code's. The cells weren't relaxed again in our DFT code, which would usually change the energies only slightly. A capture's relaxation and emission peak are more sensitive to that."}, "notes": ["The remaining notes are on the crystal's structure and ground state.", "The measured crystal that matches it was made under high pressure, and may be only metastable at normal pressure.", "A real form can lie above another if it is made at high pressure or temperature. DFT can also misrank two forms, as r²SCAN puts rutile above anatase, and hcp Co above bcc.", "The gap in r²SCAN is typically 20 to 30% too narrow, by our tests."], "caution": "Some of these results are doubtful; see the notes after them.", "structure": {"cell": {"a": 7.809, "b": 4.617, "c": 4.132}, "sites": [["B", "8b", 0.1651, 0.1591, 0], ["O", "4a", 0, 0.2453, 0.9325], ["O", "8b", 0.2091, 0.1304, 0.3505]], "relaxed_in": "r²SCAN", "starting_structure": "a measured one from the Crystallography Open Database"}, "values": {"host_band_gap_eV": 10.64, "stable_charges": [4, 0, -1, -2], "further_charges_may_be_stable": true, "transition_levels": [{"charges": "+4/0", "above_valence_band_eV": 1.46, "below_conduction_band_eV": 9.18}, {"charges": "0/-1", "above_valence_band_eV": 3.66, "below_conduction_band_eV": 6.98}, {"charges": "-1/-2", "above_valence_band_eV": 6.78, "below_conduction_band_eV": 3.85}], "formation_energy_with_fermi_level_at_valence_band_top_eV": {"+4": null, "+3": -0.41, "+2": null, "0": 3.58, "-1": 7.24, "-2": 14.02}, "formation_energy_with_fermi_level_in_mid_gap_eV": 1.92, "growth_for_these_energies": {"favours_the_defect": "most", "chemical_potentials_from_elements_at_0_K_eV": {"C": 0.0, "O": -4.09}, "in_equilibrium_with": ["elemental C", "solid B₆O from the Materials Project"]}, "unpaired_electrons": {"+4": 0, "0": 0, "-1": 1, "-2": 0}, "capture_of_a_carrier": {"charge_before": -2, "captures": "hole", "zero_phonon_line_eV": 6.78, "relaxation_energy_eV": 1.22, "mean_phonon_energy_meV": 141, "huang_rhys_factor": 8.6, "classical_barrier_to_nonradiative_capture_eV": 6.35, "emission_peak_if_radiative_eV": 5.56, "emission_width_at_300_K_eV": 0.98}}, "ground_state": {"method": "r²SCAN", "program": "our DFT code", "energy_above_hull_meV_per_atom": 11, "magnetic_order": "none"}, "notes_on_the_results": {"notes": ["Charges from +4 to −2 were calculated, in a supercell of 120 atoms whose images lie 10.0 Å apart. There, at one mean-value k-point, away from Γ, VASP relaxed 23 defect structures with PBEsol, and then, with r²SCAN, the best at each charge that the defect held. A relaxation stops, often at its first step in the second functional, once it is predicted to gain under 4 meV more in the first or 8 meV in the second, and that gain is counted. One that runs out of steps may have up to 50 meV left. The size correction (after Kumagai and Oba) uses a static permittivity of 6.1 to 6.3 by axis. Of two sites it is on the one that is lowest at a charge of −2, by 2.88 eV in PBEsol. Its other charges were started only there, and on another site its levels may differ.", "Aligned by the mean electrostatic potential, HSE06's valence-band top lies 0.94 eV below r²SCAN's, and its conduction-band bottom 0.34 eV above r²SCAN's, whose gap is 9.35 eV with the supercell's settings. Unless it is said below, a deep level stays put while those edges move, so its depth changes by that edge's shift.", "The formation energies and levels are from single points in our DFT code with r²SCAN, at the same k-point, on the structures that VASP relaxed: the perfect cell's and the defect's at charges of +4, +3, +2, +1, 0, −1 and −2. The elements' energies are our DFT code's too, as the chemical potentials are. The structures, the spins, the orbitals that decide which states count and the relaxation that follows a capture are VASP's. So are r²SCAN's own gap and band edges above, and the energy by which the perfect crystal traps a carrier, which therefore compares only roughly with the energies here.", "The level (+4/0) takes more than one electron at once, but the energy at a charge of +1 isn't settled, so a negative U isn't shown.", "At a charge of −2, it has 3 B at 1.46 Å, where O had 3 B at 1.51 Å. At a charge of −1, with one unpaired electron and 69% of the atoms' spin on one C, it has 3 B at 1.52 Å, where O had 3 B at 1.51 Å. At a charge of 0, it has 3 B at 1.55 Å, where O had 3 B at 1.51 Å. At a charge of +4, it has 2 O at 1.30 Å, where O had 3 B at 1.51 Å (of which 3 B are now 1.79 to 2.78 Å away), and lies 1.4 Å off the site, and one O atom has moved 0.8 Å towards the defect's site.", "At a charge of +2 it or the atoms near it can rearrange, but the best such structure that was found didn't come out stable: it has 1 O at 1.31 Å and 2 B at 1.45 to 1.60 Å, where O had 3 B at 1.51 Å (of which 1 B is now 2.28 Å away), and lies 0.6 Å off the site.", "At a charge of −2 the defect can capture a hole from the valence-band top, which frees 6.78 eV. The atoms then move, by 1.0 amu^½ Å in mass-weighted distance, and give 1.22 eV to phonons, so the emission peaks at 5.56 eV. Of that relaxation, 0.38 eV is the correction for the cell's size, mostly for the ions' polarisation beyond it. The motion and its forces are only those within the cell. By the forces that set off that motion, the phonons' mean energy is 141 meV, and so the Huang–Rhys factor is 8.6. That makes the band 0.98 eV wide at half its height in the cold, and 0.98 eV at 300 K. The two states' parabolas cross 6.3 eV up, which is the classical barrier to capture without light. Any error in HSE06's gap passes into these energies. Stiff modes rule the phonons' mean energy, so the Huang–Rhys factor is a lower bound. The hole is taken from its band's edge, though by this method it first traps itself in this crystal, by 1.02 eV, which would lower the zero-phonon line by as much. In our tests in GaN, this method's emission peaks were 0.15 to 0.9 eV too low.", "Where this defect's charge is +4, an atom has left its site, or a carrier lies some way off, so the defect has no clear centre. The size correction's point charge is then put at whichever of several places, among the defect's parts, makes the correction largest. One point charge describes so extended a defect only roughly, so that energy and its levels are less sure.", "This method gives each carrier all of its band edge's move from r²SCAN to HSE06, or none of it, though a carrier may really take a part. Carriers that several atoms near the defect share are given none, which may leave the calculated state too low at a charge of +3, +2 and +1. So the energy at a charge of +1 turns on that, and isn't settled.", "These numbers aren't settled, and are only for information. With the Fermi level at the valence-band top, the formation energy came out at 2.54 eV at a charge of +1.", "O₂ is taken as no richer than at 1000 K and 1 bar, and all else is at 0 K. With the Fermi level near enough to the valence-band top, or less than 3.63 eV below the conduction-band bottom, its energy may be below zero, and if so it would form until it had pushed the Fermi level back.", "The size correction reaches 4.5 eV, so the energy at a charge of +4 and +3 is less sure. No charge more positive than +4 was calculated, though it may reach one, so a level may be missing, and the formation energy too high. Only the nearest neighbours are listed, so longer bonds may be left out. HSE06 often makes so wide a gap too narrow, by a few tenths of an eV or, in the widest, by over 2 eV, so levels may lie further from one edge or both than is given, and one just inside the true gap may be missed. The edges' error also passes into the formation energies of charged states, and of those with a shallow or localised carrier.", "At one or more charges, the potentials at the distant atoms, on which the correction for the supercell's size is aligned, disagree among themselves. So that correction is unusually uncertain there, and the values that it's likeliest to spoil aren't given.", "With two or more holes, this defect may have a lower structure than the search found, since the atoms around it can then bond or move in more ways than were tried. So the values that this is likeliest to change aren't given, and the others are for the structures that were found.", "The remaining notes are on the crystal's structure and ground state.", "The crystal lies 11 meV per atom above another structure of this formula, a measured one (COD 1510796) in space group P3_121."]}, "run_times": {"this_property": ["Our DFT code, r²SCAN single point (10 atoms, 120 k-points): 6 s on 4 vCPUs (AMD EPYC).", "Our DFT code, HSE06 single point with band energies (10 atoms, 64 k-points, bands at 4 k-points): 16 s on 16 vCPUs (AMD EPYC).", "Our DFT code, r²SCAN single point with band energies (10 atoms, 7×7×7 k-mesh, bands at 4 k-points): 8 s on 4 vCPUs (AMD EPYC).", "Our DFT code, r²SCAN DFPT Γ-point phonons, permittivity and Born charges with their ground state (10 atoms, 120 k-points, further k-points of its own for the field's response): 11 s on 16 vCPUs (AMD EPYC).", "pydefect, finite-size charge corrections, 28 runs: 2 to 4 s each on 4 vCPUs, summing to 76 s.", "Our DFT code, r²SCAN single point, 8 runs (120 atoms, 1 k-point): from 37 s (charged cell) to 1.7 min on 4 vCPUs (Intel Xeon), summing to 9.0 min.", "Its runs, timed or not, include those on the perfect crystal, and any on an element, but not those behind its hull of competing phases."]}}